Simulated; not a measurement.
{"material": "VPt on SiGe(110)", "family": "metallic compounds on silicon and germanium", "design": {"semiconductor": "SiGe", "face": "(110)", "contact": "VPt"}, "name": "VPt on SiGe(110)", "semiconductor": "SiGe", "semiconductor_face": "(110)", "contact": "VPt", "contact_structure": "relaxed from COD 1538690", "contact_space_group": "P4/mmm", "spin": "none, so any magnetic order is left out", "terminating_element": null, "segregated_element": null, "method": "Periodic cells of alternating semiconductor and contact, each with two interfaces and its own orientation of the contact, which takes the strain. The learned potential PET-MAD chose each cell's endings and arrangement. Our DFT code then relaxed all but the semiconductor's middle in r²SCAN (PAW, 480 eV). A barrier joins r²SCAN's Fermi level to the bulk's HSE06 band edges through the electrostatic potential in that middle, with spin–orbit coupling in the valence edge. It and the interface energy are means of the cell's two interfaces. The interface energy is against the bulk semiconductor and the strained contact, whose strain energy is the learned potential's, at the chemical potentials given, and against the pure element for any added atoms. A relaxation has settled once its forces are under 0.12 eV/Å and the next step promises under 0.03 eV, or once they are under 0.35 eV/Å and two steps have gained under 0.03 eV.", "check_against_measurements": {"summary": "This method failed its comparison with measurements on such contacts. Against published barriers of 12 compound contacts on Si and Ge, half of them sputtered nitrides and most with one reading, it was 0.30 eV off (root mean square). The difference between two contacts was 0.36 eV off, which is worse than the 0.26 eV of predicting none, and had the right sign in only 7 of 18 pairs that differ by 0.2 eV or more. Three of the nitrides, including the worst miss, had an amorphous layer at the interface, which the calculation lacks, but it fails without them too. SiGe and interface energies are unchecked. So these values are this method's, and aren't known to be a real contact's.", "properties": {}}, "notes": ["every interface is clean and at 0 K; the search lets the outer 3 to 4 Å of each crystal mix, which for a reactive metal can take up most or all of the contact, as that may be only 11 Å thick", "the search is short and can miss the lowest arrangement, and the barriers have no image lowering or band bending", "the k-mesh is shifted to leave out the zone's centre, so states at a band's very edge aren't sampled; a negative barrier means that the Fermi level lies in the band, and its size is rough", "VASP supplied the band edges' small steps from the k-mesh to the true extrema, and the spin–orbit shift", "SiGe is an ordered crystal, which stands for the alloy with equal parts"], "caution": "Some of these results are doubtful; see the notes after them.", "electron_barrier_eV": 0.8, "hole_barrier_eV": 0.23, "hse06_band_gap_eV": 1.03, "interface_energy_J_per_m2": 0.45, "values_are": "means over the cells", "cells_without_a_result": 0, "barrier_standard_error_eV": 0.07, "barrier_standard_error_is": "from the 0.14 eV by which such a contact's cells usually scatter", "chemical_potentials_against_the_elements_eV": {"Si": 0.01, "Ge": 0.01, "V": -0.62, "Pt": -0.62}, "cells": [{"contact_face": "(001)", "contact_strains_percent": [3.3, -2.6], "area_angstrom2": 87.0, "formula": "Ge59Pt51Si60V36", "electron_barrier_eV": 0.78, "hole_barrier_eV": 0.25, "interface_energy_J_per_m2": 0.34, "rough_electron_barriers_at_the_semiconductors_upper_and_lower_faces_from_the_field_in_its_middle_eV": [0.73, 0.83], "k_mesh": [4, 2, 1], "largest_force_eV_per_angstrom": 0.04, "relaxation_settled": true, "thickest_mixed_layer_angstrom": 2.6, "contact_atoms": 87, "contact_atoms_over_3.6_angstrom_from_the_semiconductors": 47, "structure_from_the_learned_potential": {"lattice_angstrom": [[7.841, 0.0, 0.0], [0.0, 11.089, 0.0], [-0.421, 2.726, 43.066]], "species": ["V", "V", "V", "V", "V", "V", "V", "V", "V", "V", "V", "V", "Pt", "Pt", "Pt", "Pt", "Pt", "Pt", "Pt", "Pt", "Pt", "Si", "Pt", "Si", "Si", "Si", "Ge", "Pt", "Ge", "Ge", "Pt", "Pt", "Pt", "Si", "Ge", "Ge", "Si", "Si", "Si", "Ge", "Ge", "Ge", "Si", "Si", "Ge", "Si", "Ge", "Ge", "Si", "Si", "Ge", "Si", "Ge", "Si", "Ge", "Si", "Ge", "Si", "Si", "Si", "Si", "Ge", "Ge", "Ge", "Ge", "Si", "Si", "Si", "Si", "Ge", "Ge", "Ge", "Ge", "Si", "Si", "Si", "Si", "Ge", "Ge", "Ge", "Ge", "Si", "Si", "Si", "Si", "Ge", "Ge", "Ge", "Ge", "Si", "Si", "Si", "Si", "Ge", "Ge", "Ge", "Ge", "Si", "Si", "Si", "Si", "Ge", "Ge", "Ge", "Ge", "Si", "Si", "Si", "Si", "Ge", "Ge", "Ge", "Ge", "Ge", "Ge", "Si", "Ge", "Ge", "Si", "Si", "Si", "Ge", "Si", "Si", "Ge", "Ge", "Si", "Ge", "Si", "Si", "Si", "Ge", "Ge", "Ge", "Ge", "Si", "Si", "Pt", "Ge", "Ge", "Ge", "Si", "Pt", "Ge", "Si", "Si", "Pt", "Pt", "Pt", "Pt", "Pt", "Si", "Pt", "Pt", "Pt", "Pt", "Pt", "Pt", "V", "V", "V", "V", "V", "V", "V", "V", "V", "V", "V", "V", "Pt", "Pt", "Pt", "Pt", "Pt", "Pt", "Pt", "Pt", "Pt", "Pt", "Pt", "Pt", "V", "V", "V", "V", "V", "V", "V", "V", "V", "V", "V", "V", "Pt", "Pt", "Pt", "Pt", "Pt", "Pt", "Pt", "Pt", "Pt", "Pt", "Pt", "Pt"], "cartesian_positions_angstrom": [[6.9, 7.74, -17.55], [6.948, 3.946, -17.524], [4.954, 9.486, -17.558], [2.975, 3.901, -17.502], [4.957, 5.857, -17.503], [3.014, 0.29, -17.543], [1.097, 2.076, -17.521], [1.027, 5.836, -17.481], [2.963, 7.757, -17.494], [4.959, 2.078, -17.498], [7.001, 0.145, -17.48], [0.985, 9.59, -17.444], [6.92, 5.841, -15.645], [2.968, 5.864, -15.702], [5.0, 3.926, -15.647], [5.076, 0.145, -15.666], [7.016, 2.002, -15.674], [1.041, 3.919, -15.53], [2.871, 9.646, -15.544], [4.981, 7.786, -15.586], [0.922, 7.751, -15.525], [6.865, 9.42, -15.517], [3.04, 2.01, -15.504], [1.117, 0.356, -15.548], [6.62, 4.299, -13.864], [3.028, 4.013, -14.142], [2.997, 7.706, -13.848], [4.728, 5.801, -13.437], [8.015, 6.733, -13.288], [4.492, 0.909, -13.411], [5.772, 9.648, -13.322], [1.988, 0.551, -13.265], [7.823, 2.511, -13.062], [5.923, 7.545, -12.319], [0.138, 10.247, -12.228], [0.635, 4.636, -11.886], [5.791, 2.318, -11.922], [2.091, 2.553, -11.834], [1.825, 8.432, -11.819], [3.671, 10.03, -11.838], [4.123, 4.054, -11.733], [5.868, 6.934, -9.935], [-0.008, 5.566, -9.782], [7.87, 11.075, -9.903], [1.96, 6.974, -9.85], [3.909, 5.531, -9.833], [5.89, 1.303, -9.761], [1.94, 1.438, -9.694], [3.875, 11.118, -9.713], [5.897, 8.308, -7.937], [7.837, 4.172, -7.829], [5.878, 2.782, -7.868], [7.863, 9.695, -7.919], [1.976, 8.302, -7.851], [3.919, 4.181, -7.832], [1.956, 2.81, -7.773], [3.93, 9.681, -7.821], [-0.004, -0.023, -5.915], [-0.012, 5.558, -5.873], [3.933, -0.002, -5.876], [3.932, 5.561, -5.874], [5.886, 6.96, -5.917], [5.891, 1.393, -5.895], [1.959, 6.928, -5.881], [1.959, 1.369, -5.864], [1.96, 2.772, -3.921], [1.96, 8.317, -3.921], [5.881, 2.772, -3.921], [5.881, 8.317, -3.921], [0.0, 9.703, -3.921], [0.0, 4.158, -3.921], [3.921, 9.703, -3.921], [3.921, 4.158, -3.921], [3.921, 5.545, -1.96], [3.921, 0.0, -1.96], [0.0, 5.545, -1.96], [0.0, 0.0, -1.96], [1.96, 1.386, -1.96], [1.96, 6.931, -1.96], [5.881, 1.386, -1.96], [5.881, 6.931, -1.96], [5.881, 8.317, 0.0], [5.881, 2.772, 0.0], [1.96, 8.317, 0.0], [1.96, 2.772, 0.0], [3.921, 4.158, 0.0], [3.921, 9.703, 0.0], [0.0, 4.158, 0.0], [0.0, 9.703, 0.0], [0.0, 0.0, 1.96], [0.0, 5.545, 1.96], [3.921, 0.0, 1.96], [3.921, 5.545, 1.96], [5.881, 6.931, 1.96], [5.881, 1.386, 1.96], [1.96, 6.931, 1.96], [1.96, 1.386, 1.96], [1.96, 2.772, 3.921], [1.96, 8.317, 3.921], [5.881, 2.772, 3.921], [5.881, 8.317, 3.921], [0.0, 9.703, 3.921], [0.0, 4.158, 3.921], [3.921, 9.703, 3.921], [3.921, 4.158, 3.921], [3.92, 5.537, 5.894], [3.918, 0.002, 5.878], [-0.002, 5.534, 5.896], [-0.009, 0.001, 5.889], [1.955, 1.382, 5.877], [1.958, 6.929, 5.884], [5.878, 1.386, 5.878], [5.884, 6.927, 5.889], [3.921, 4.136, 7.856], [3.925, 9.71, 7.839], [1.944, 8.35, 7.824], [-0.007, 4.14, 7.866], [7.826, 9.727, 7.873], [1.956, 2.75, 7.847], [5.877, 8.319, 7.854], [5.881, 2.743, 7.858], [1.908, 6.948, 9.746], [3.869, 5.575, 9.787], [7.821, 5.55, 9.822], [5.851, 6.914, 9.807], [2.002, 1.349, 9.802], [3.955, 11.044, 9.836], [5.891, 1.398, 9.857], [0.024, 11.074, 9.882], [1.957, 2.83, 11.674], [5.841, 2.94, 11.726], [3.859, 9.587, 11.75], [0.028, 4.218, 11.806], [7.729, 9.644, 11.819], [3.811, 4.344, 11.835], [5.833, 8.231, 11.811], [2.088, 8.009, 11.881], [2.59, 6.272, 13.458], [1.573, 1.575, 13.66], [5.499, 1.61, 13.664], [3.675, 11.119, 13.69], [7.664, 11.059, 13.827], [1.016, 8.619, 13.867], [6.21, 7.12, 13.993], [0.651, 4.898, 14.102], [4.377, 4.848, 14.252], [6.482, 4.959, 15.468], [0.629, 2.998, 15.675], [4.595, 2.966, 15.716], [4.399, 6.888, 15.813], [6.518, 1.057, 15.829], [2.525, 8.565, 15.848], [2.58, 4.846, 15.888], [0.686, 6.763, 15.907], [2.6, 1.133, 15.914], [4.424, 10.249, 15.924], [6.515, 8.578, 15.968], [0.677, 10.334, 16.007], [6.5, 3.041, 17.64], [6.489, 6.64, 17.718], [4.555, 4.872, 17.707], [0.547, 4.835, 17.714], [2.588, 2.994, 17.721], [4.576, 1.132, 17.755], [0.611, 1.173, 17.772], [2.566, 6.733, 17.805], [6.495, 10.43, 17.825], [2.6, 10.345, 17.839], [4.546, 8.519, 17.846], [0.652, 8.527, 17.852], [6.503, 1.167, 19.713], [2.584, 1.15, 19.704], [0.624, 3.006, 19.678], [6.5, 4.842, 19.679], [4.541, 3.006, 19.662], [2.581, 4.849, 19.679], [0.617, 6.681, 19.723], [6.504, 8.528, 19.715], [4.545, 6.68, 19.728], [2.583, 8.535, 19.804], [0.62, 10.393, 19.749], [4.548, 10.393, 19.75], [6.498, 3.023, 21.632], [2.587, 3.004, 21.635], [0.62, 4.846, 21.653], [6.502, 6.675, 21.674], [4.543, 4.841, 21.653], [2.58, 6.677, 21.678], [0.61, 8.531, 21.693], [6.498, 10.375, 21.658], [4.552, 8.521, 21.685], [2.572, 10.403, 21.682], [0.631, 1.159, 21.646], [4.525, 1.171, 21.65], [6.5, 1.155, 23.53], [2.58, 1.157, 23.614], [0.625, 2.995, 23.561], [6.506, 4.83, 23.633], [4.547, 3.001, 23.602], [2.587, 4.844, 23.59], [0.621, 6.685, 23.639], [6.504, 8.547, 23.635], [4.546, 6.69, 23.637], [2.576, 8.544, 23.645], [0.62, 10.407, 23.631], [4.535, 10.388, 23.592]]}, "structure_relaxed_in_r2scan": {"lattice_angstrom": [[7.841, 0.0, 0.0], [0.0, 11.089, 0.0], [-0.405, 2.728, 43.05]], "species": ["V", "V", "V", "V", "V", "V", "V", "V", "V", "V", "V", "V", "Pt", "Pt", "Pt", "Pt", "Pt", "Pt", "Pt", "Pt", "Pt", "Si", "Pt", "Si", "Si", "Si", "Ge", "Pt", "Ge", "Ge", "Pt", "Pt", "Pt", "Si", "Ge", "Ge", "Si", "Si", "Si", "Ge", "Ge", "Ge", "Si", "Si", "Ge", "Si", "Ge", "Ge", "Si", "Si", "Ge", "Si", "Ge", "Si", "Ge", "Si", "Ge", "Si", "Si", "Si", "Si", "Ge", "Ge", "Ge", "Ge", "Si", "Si", "Si", "Si", "Ge", "Ge", "Ge", "Ge", "Si", "Si", "Si", "Si", "Ge", "Ge", "Ge", "Ge", "Si", "Si", "Si", "Si", "Ge", "Ge", "Ge", "Ge", "Si", "Si", "Si", "Si", "Ge", "Ge", "Ge", "Ge", "Si", "Si", "Si", "Si", "Ge", "Ge", "Ge", "Ge", "Si", "Si", "Si", "Si", "Ge", "Ge", "Ge", "Ge", "Ge", "Ge", "Si", "Ge", "Ge", "Si", "Si", "Si", "Ge", "Si", "Si", "Ge", "Ge", "Si", "Ge", "Si", "Si", "Si", "Ge", "Ge", "Ge", "Ge", "Si", "Si", "Pt", "Ge", "Ge", "Ge", "Si", "Pt", "Ge", "Si", "Si", "Pt", "Pt", "Pt", "Pt", "Pt", "Si", "Pt", "Pt", "Pt", "Pt", "Pt", "Pt", "V", "V", "V", "V", "V", "V", "V", "V", "V", "V", "V", "V", "Pt", "Pt", "Pt", "Pt", "Pt", "Pt", "Pt", "Pt", "Pt", "Pt", "Pt", "Pt", "V", "V", "V", "V", "V", "V", "V", "V", "V", "V", "V", "V", "Pt", "Pt", "Pt", "Pt", "Pt", "Pt", "Pt", "Pt", "Pt", "Pt", "Pt", "Pt"], "cartesian_positions_angstrom": [[6.864, 7.729, -17.563], [6.93, 3.924, -17.524], [4.891, 9.489, -17.548], [2.968, 3.901, -17.526], [4.936, 5.851, -17.491], [3.028, 0.286, -17.559], [1.051, 2.08, -17.53], [1.008, 5.828, -17.478], [2.96, 7.74, -17.497], [4.963, 2.049, -17.466], [6.965, 0.133, -17.47], [0.963, 9.586, -17.426], [6.892, 5.84, -15.686], [2.957, 5.842, -15.726], [4.984, 3.907, -15.68], [5.052, 0.152, -15.662], [7.024, 1.982, -15.668], [1.022, 3.929, -15.573], [2.856, 9.631, -15.579], [4.94, 7.756, -15.608], [0.905, 7.735, -15.577], [6.816, 9.379, -15.532], [3.006, 2.031, -15.552], [1.136, 0.374, -15.581], [6.64, 4.211, -13.978], [3.011, 4.008, -14.128], [2.94, 7.688, -13.884], [4.774, 5.775, -13.47], [7.914, 6.645, -13.319], [4.466, 0.85, -13.376], [5.81, 9.625, -13.345], [1.953, 0.564, -13.314], [7.777, 2.464, -13.028], [5.874, 7.547, -12.278], [0.163, 10.212, -12.239], [0.634, 4.593, -11.852], [5.747, 2.31, -11.898], [2.126, 2.578, -11.866], [1.887, 8.436, -11.817], [3.71, 10.026, -11.815], [4.172, 4.114, -11.711], [5.862, 6.954, -9.903], [-0.02, 5.563, -9.764], [7.908, 11.07, -9.91], [1.959, 6.967, -9.851], [3.912, 5.54, -9.783], [5.934, 1.321, -9.736], [1.99, 1.445, -9.72], [3.923, 11.126, -9.702], [5.9, 8.328, -7.91], [7.85, 4.177, -7.815], [5.896, 2.79, -7.845], [7.873, 9.706, -7.912], [1.974, 8.302, -7.847], [3.926, 4.173, -7.816], [1.964, 2.805, -7.779], [3.925, 9.682, -7.815], [0.003, -0.016, -5.911], [-0.003, 5.561, -5.868], [3.93, -0.001, -5.874], [3.938, 5.561, -5.869], [5.892, 6.957, -5.91], [5.892, 1.389, -5.888], [1.966, 6.928, -5.879], [1.961, 1.374, -5.864], [1.96, 2.772, -3.921], [1.96, 8.317, -3.921], [5.881, 2.772, -3.921], [5.881, 8.317, -3.921], [0.0, 9.703, -3.921], [0.0, 4.158, -3.921], [3.921, 9.703, -3.921], [3.921, 4.158, -3.921], [3.921, 5.545, -1.96], [3.921, 0.0, -1.96], [0.0, 5.545, -1.96], [0.0, 0.0, -1.96], [1.96, 1.386, -1.96], [1.96, 6.931, -1.96], [5.881, 1.386, -1.96], [5.881, 6.931, -1.96], [5.881, 8.317, 0.0], [5.881, 2.772, 0.0], [1.96, 8.317, 0.0], [1.96, 2.772, 0.0], [3.921, 4.158, 0.0], [3.921, 9.703, 0.0], [0.0, 4.158, 0.0], [0.0, 9.703, 0.0], [0.0, 0.0, 1.96], [0.0, 5.545, 1.96], [3.921, 0.0, 1.96], [3.921, 5.545, 1.96], [5.881, 6.931, 1.96], [5.881, 1.386, 1.96], [1.96, 6.931, 1.96], [1.96, 1.386, 1.96], [1.96, 2.772, 3.921], [1.96, 8.317, 3.921], [5.881, 2.772, 3.921], [5.881, 8.317, 3.921], [0.0, 9.703, 3.921], [0.0, 4.158, 3.921], [3.921, 9.703, 3.921], [3.921, 4.158, 3.921], [3.923, 5.539, 5.885], [3.923, 0.007, 5.874], [0.006, 5.532, 5.898], [-0.006, 0.006, 5.882], [1.956, 1.383, 5.875], [1.96, 6.933, 5.882], [5.88, 1.388, 5.877], [5.889, 6.925, 5.886], [3.922, 4.13, 7.835], [3.939, 9.715, 7.831], [1.953, 8.367, 7.81], [-0.002, 4.138, 7.868], [7.83, 9.736, 7.862], [1.961, 2.745, 7.846], [5.889, 8.326, 7.84], [5.887, 2.746, 7.855], [1.91, 6.964, 9.724], [3.874, 5.586, 9.73], [7.832, 5.564, 9.808], [5.854, 6.922, 9.785], [2.009, 1.341, 9.803], [3.97, 11.054, 9.822], [5.9, 1.41, 9.864], [0.03, 11.078, 9.874], [1.99, 2.808, 11.676], [5.866, 2.977, 11.723], [3.864, 9.6, 11.744], [0.069, 4.236, 11.806], [7.735, 9.659, 11.842], [3.812, 4.374, 11.79], [5.846, 8.226, 11.799], [2.14, 7.972, 11.871], [2.623, 6.176, 13.397], [1.558, 1.605, 13.675], [5.429, 1.749, 13.695], [3.758, 11.115, 13.696], [7.733, 11.0, 13.846], [1.115, 8.561, 13.861], [6.217, 7.136, 13.995], [0.663, 4.899, 14.111], [4.417, 4.852, 14.289], [6.493, 4.982, 15.551], [0.607, 3.008, 15.711], [4.578, 2.981, 15.783], [4.405, 6.854, 15.841], [6.504, 1.049, 15.831], [2.522, 8.555, 15.865], [2.564, 4.864, 15.906], [0.677, 6.763, 15.935], [2.573, 1.136, 15.942], [4.413, 10.271, 15.949], [6.491, 8.554, 15.99], [0.676, 10.303, 16.024], [6.508, 3.023, 17.65], [6.511, 6.669, 17.747], [4.547, 4.872, 17.726], [0.58, 4.837, 17.745], [2.576, 3.0, 17.716], [4.562, 1.128, 17.733], [0.59, 1.157, 17.738], [2.566, 6.731, 17.805], [6.491, 10.408, 17.816], [2.585, 10.34, 17.836], [4.538, 8.522, 17.841], [0.624, 8.522, 17.867], [6.493, 1.165, 19.694], [2.578, 1.147, 19.706], [0.616, 2.998, 19.685], [6.492, 4.832, 19.665], [4.532, 3.0, 19.664], [2.577, 4.844, 19.7], [0.607, 6.674, 19.735], [6.494, 8.528, 19.744], [4.539, 6.678, 19.721], [2.576, 8.53, 19.788], [0.608, 10.394, 19.75], [4.543, 10.389, 19.755], [6.497, 3.017, 21.627], [2.585, 2.996, 21.623], [0.612, 4.839, 21.65], [6.5, 6.658, 21.666], [4.544, 4.839, 21.649], [2.572, 6.674, 21.67], [0.612, 8.54, 21.688], [6.499, 10.384, 21.654], [4.536, 8.518, 21.685], [2.56, 10.403, 21.67], [0.619, 1.155, 21.634], [4.527, 1.169, 21.639], [6.492, 1.152, 23.532], [2.57, 1.152, 23.583], [0.62, 2.988, 23.553], [6.501, 4.82, 23.614], [4.54, 2.994, 23.57], [2.586, 4.838, 23.584], [0.617, 6.683, 23.627], [6.494, 8.541, 23.596], [4.537, 6.682, 23.62], [2.569, 8.542, 23.618], [0.61, 10.404, 23.628], [4.525, 10.387, 23.585]]}}, {"contact_face": "(100)", "contact_strains_percent": [3.3, 0.9], "area_angstrom2": 43.5, "formula": "Ge24Pt24Si28V20", "electron_barrier_eV": 0.74, "hole_barrier_eV": 0.29, "interface_energy_J_per_m2": 0.48, "k_mesh": [4, 4, 1], "largest_force_eV_per_angstrom": 0.077, "relaxation_settled": true, "thickest_mixed_layer_angstrom": 0.0, "contact_atoms": 44, "contact_atoms_over_3.6_angstrom_from_the_semiconductors": 28, "structure_from_the_learned_potential": {"lattice_angstrom": [[3.921, 5.545, 0.0], [-3.921, 5.545, 0.0], [1.832, -2.816, 39.754]], "species": ["Pt", "Pt", "Pt", "Pt", "V", "V", "V", "V", "Pt", "Pt", "Pt", "Pt", "Si", "Si", "Si", "Si", "Ge", "Ge", "Ge", "Ge", "Si", "Si", "Si", "Si", "Ge", "Ge", "Si", "Si", "Ge", "Ge", "Si", "Si", "Ge", "Ge", "Si", "Si", "Ge", "Ge", "Si", "Si", "Ge", "Ge", "Si", "Si", "Ge", "Ge", "Si", "Si", "Ge", "Ge", "Si", "Si", "Ge", "Ge", "Si", "Si", "Ge", "Ge", "Ge", "Ge", "Si", "Si", "Si", "Si", "Pt", "Pt", "Pt", "Pt", "V", "V", "V", "V", "Pt", "Pt", "Pt", "Pt", "V", "V", "V", "V", "Pt", "Pt", "Pt", "Pt", "V", "V", "V", "V", "Pt", "Pt", "Pt", "Pt", "V", "V", "V", "V"], "cartesian_positions_angstrom": [[2.155, 4.236, -16.846], [-1.767, 4.236, -16.846], [2.166, 7.013, -16.82], [-1.753, 7.013, -16.82], [-3.717, 5.615, -15.693], [0.204, 5.609, -15.692], [0.199, 8.411, -15.594], [0.199, 2.867, -15.592], [2.287, 4.224, -14.144], [-1.637, 4.224, -14.144], [2.083, 7.028, -14.048], [-1.837, 7.028, -14.048], [0.137, 0.344, -13.284], [0.137, 5.886, -13.284], [-1.936, 8.265, -12.004], [1.985, 8.265, -12.004], [0.03, 9.662, -11.653], [0.03, 4.118, -11.652], [-1.951, 6.956, -9.892], [1.969, 6.956, -9.892], [0.004, 11.11, -9.76], [0.004, 5.565, -9.759], [-1.956, 8.312, -7.892], [1.964, 8.312, -7.893], [0.006, 4.161, -7.818], [0.006, 9.706, -7.819], [-3.918, 5.55, -5.872], [0.002, 5.55, -5.872], [-1.956, 6.939, -5.901], [1.964, 6.939, -5.902], [-1.96, 8.317, -3.921], [-1.96, 2.772, -3.921], [0.0, 9.703, -3.921], [0.0, 4.158, -3.921], [0.0, 0.0, -1.96], [0.0, 5.545, -1.96], [-1.96, 6.931, -1.96], [1.96, 6.931, -1.96], [-1.96, 8.317, 0.0], [-1.96, 2.772, 0.0], [0.0, 9.703, 0.0], [0.0, 4.158, 0.0], [-3.921, 5.545, 1.96], [0.0, 5.545, 1.96], [-1.96, 6.931, 1.96], [1.96, 6.931, 1.96], [1.96, 2.772, 3.921], [-1.96, 2.772, 3.921], [0.0, 9.703, 3.921], [0.0, 4.158, 3.921], [-3.926, 5.522, 5.924], [-0.005, 5.522, 5.924], [-1.964, 6.916, 5.856], [1.957, 6.916, 5.856], [1.951, 2.78, 7.788], [-1.969, 2.78, 7.789], [-0.006, 9.713, 7.93], [-0.006, 4.168, 7.93], [-1.962, 6.867, 9.67], [1.959, 6.867, 9.671], [-0.005, 5.475, 10.048], [-0.005, -0.07, 10.047], [2.009, 3.056, 11.334], [-1.911, 3.058, 11.334], [0.043, 9.769, 12.089], [0.043, 4.225, 12.089], [0.122, 1.428, 12.203], [0.126, 6.973, 12.203], [-1.887, 5.616, 13.637], [2.034, 5.61, 13.638], [-1.884, 8.34, 13.736], [-1.884, 2.797, 13.737], [0.077, 9.75, 14.871], [0.076, 4.205, 14.871], [0.072, 1.426, 14.906], [0.073, 6.971, 14.906], [2.035, 2.817, 16.28], [2.034, 5.58, 16.23], [-1.886, 2.818, 16.28], [-1.886, 5.581, 16.23], [0.075, 6.97, 17.576], [0.075, 9.746, 17.569], [0.075, 1.426, 17.576], [0.075, 4.201, 17.569], [2.034, 2.811, 18.903], [2.034, 5.583, 18.903], [-1.886, 2.812, 18.903], [-1.886, 5.583, 18.903], [0.075, 6.968, 20.232], [0.074, 9.743, 20.237], [0.074, 1.424, 20.232], [0.074, 4.199, 20.237], [2.034, 2.811, 21.524], [2.033, 5.577, 21.572], [-1.886, 2.812, 21.524], [-1.887, 5.577, 21.572]]}, "structure_relaxed_in_r2scan": {"lattice_angstrom": [[3.921, 5.545, 0.0], [-3.921, 5.545, 0.0], [1.904, -2.782, 39.737]], "species": ["Pt", "Pt", "Pt", "Pt", "V", "V", "V", "V", "Pt", "Pt", "Pt", "Pt", "Si", "Si", "Si", "Si", "Ge", "Ge", "Ge", "Ge", "Si", "Si", "Si", "Si", "Ge", "Ge", "Si", "Si", "Ge", "Ge", "Si", "Si", "Ge", "Ge", "Si", "Si", "Ge", "Ge", "Si", "Si", "Ge", "Ge", "Si", "Si", "Ge", "Ge", "Si", "Si", "Ge", "Ge", "Si", "Si", "Ge", "Ge", "Si", "Si", "Ge", "Ge", "Ge", "Ge", "Si", "Si", "Si", "Si", "Pt", "Pt", "Pt", "Pt", "V", "V", "V", "V", "Pt", "Pt", "Pt", "Pt", "V", "V", "V", "V", "Pt", "Pt", "Pt", "Pt", "V", "V", "V", "V", "Pt", "Pt", "Pt", "Pt", "V", "V", "V", "V"], "cartesian_positions_angstrom": [[2.067, 4.178, -16.845], [-1.853, 4.178, -16.845], [2.069, 6.964, -16.819], [-1.852, 6.964, -16.819], [-3.816, 5.561, -15.671], [0.105, 5.561, -15.67], [0.104, 8.338, -15.582], [0.104, 2.794, -15.582], [2.074, 4.188, -14.149], [-1.848, 4.188, -14.148], [2.038, 6.998, -14.028], [-1.882, 6.998, -14.028], [0.08, 0.281, -13.283], [0.08, 5.824, -13.283], [-1.933, 8.233, -11.975], [1.987, 8.233, -11.975], [0.028, 9.65, -11.608], [0.028, 4.105, -11.607], [-1.936, 6.949, -9.856], [1.984, 6.949, -9.856], [0.022, 11.108, -9.714], [0.022, 5.563, -9.714], [-1.939, 8.322, -7.872], [1.982, 8.322, -7.872], [0.021, 4.161, -7.793], [0.021, 9.706, -7.793], [-3.906, 5.552, -5.861], [0.014, 5.552, -5.861], [-1.946, 6.943, -5.896], [1.975, 6.943, -5.896], [-1.96, 8.317, -3.921], [-1.96, 2.772, -3.921], [0.0, 9.703, -3.921], [0.0, 4.158, -3.921], [0.0, 0.0, -1.96], [0.0, 5.545, -1.96], [-1.96, 6.931, -1.96], [1.96, 6.931, -1.96], [-1.96, 8.317, 0.0], [-1.96, 2.772, 0.0], [0.0, 9.703, 0.0], [0.0, 4.158, 0.0], [-3.921, 5.545, 1.96], [0.0, 5.545, 1.96], [-1.96, 6.931, 1.96], [1.96, 6.931, 1.96], [1.96, 2.772, 3.921], [-1.96, 2.772, 3.921], [0.0, 9.703, 3.921], [0.0, 4.158, 3.921], [-3.914, 5.53, 5.907], [0.006, 5.53, 5.907], [-1.954, 6.916, 5.842], [1.967, 6.916, 5.842], [1.97, 2.78, 7.756], [-1.951, 2.78, 7.757], [0.01, 9.71, 7.9], [0.01, 4.166, 7.9], [-1.945, 6.869, 9.65], [1.976, 6.869, 9.65], [0.015, 5.454, 10.02], [0.015, -0.09, 10.02], [1.997, 3.04, 11.329], [-1.924, 3.041, 11.33], [0.036, 9.759, 12.072], [0.036, 4.214, 12.072], [0.044, 1.402, 12.201], [0.045, 6.947, 12.201], [-1.916, 5.551, 13.629], [2.005, 5.551, 13.629], [-1.914, 8.322, 13.717], [-1.914, 2.778, 13.717], [0.046, 9.724, 14.867], [0.046, 4.18, 14.867], [0.048, 1.394, 14.896], [0.048, 6.939, 14.897], [2.007, 2.801, 16.257], [2.007, 5.55, 16.192], [-1.913, 2.801, 16.257], [-1.913, 5.55, 16.192], [0.046, 6.945, 17.561], [0.049, 9.721, 17.555], [0.046, 1.401, 17.561], [0.049, 4.176, 17.555], [2.009, 2.794, 18.891], [2.009, 5.556, 18.891], [-1.912, 2.794, 18.891], [-1.912, 5.556, 18.891], [0.052, 6.946, 20.228], [0.046, 9.721, 20.231], [0.052, 1.401, 20.228], [0.046, 4.176, 20.231], [2.01, 2.803, 21.528], [2.009, 5.55, 21.594], [-1.911, 2.803, 21.528], [-1.912, 5.55, 21.594]]}}, {"contact_face": "(001)", "contact_strains_percent": [3.3, -2.6], "area_angstrom2": 43.5, "formula": "Ge23Pt26Si26V18", "electron_barrier_eV": 0.82, "hole_barrier_eV": 0.21, "interface_energy_J_per_m2": 0.44, "k_mesh": [6, 4, 1], "largest_force_eV_per_angstrom": 0.118, "relaxation_settled": true, "thickest_mixed_layer_angstrom": 1.5, "contact_atoms": 44, "contact_atoms_over_3.6_angstrom_from_the_semiconductors": 25, "structure_from_the_learned_potential": {"lattice_angstrom": [[0.0, 5.545, 0.0], [-7.841, 0.0, 0.0], [-1.971, -1.897, 38.272]], "species": ["V", "V", "V", "V", "V", "V", "Pt", "Pt", "Pt", "Pt", "Pt", "Pt", "Si", "Si", "Si", "Si", "Pt", "Pt", "Ge", "Ge", "Ge", "Ge", "Si", "Si", "Si", "Si", "Ge", "Ge", "Si", "Si", "Ge", "Ge", "Si", "Si", "Ge", "Ge", "Si", "Si", "Ge", "Ge", "Si", "Si", "Ge", "Ge", "Si", "Si", "Ge", "Ge", "Si", "Si", "Ge", "Ge", "Si", "Si", "Ge", "Ge", "Si", "Ge", "Ge", "Si", "Si", "Si", "Ge", "Pt", "Pt", "Pt", "Pt", "Pt", "Pt", "V", "V", "V", "V", "V", "V", "Pt", "Pt", "Pt", "Pt", "Pt", "Pt", "V", "V", "V", "V", "V", "V", "Pt", "Pt", "Pt", "Pt", "Pt", "Pt"], "cartesian_positions_angstrom": [[-5.874, 4.369, -15.15], [-3.27, 1.574, -15.15], [-0.638, 1.573, -15.148], [-3.288, 4.347, -15.142], [-0.621, 4.346, -15.142], [-5.876, 1.543, -15.083], [-1.956, 0.198, -13.238], [-1.955, 3.021, -13.234], [-4.584, 2.955, -13.147], [-4.572, 0.155, -13.136], [-7.169, 2.955, -13.142], [-7.18, 0.153, -13.139], [-3.305, 1.627, -11.649], [-0.604, 1.626, -11.649], [-5.875, 4.358, -11.471], [-1.953, 4.286, -11.126], [-3.956, 5.34, -10.183], [-7.794, 5.344, -10.181], [-1.954, 1.326, -9.552], [-5.873, 1.053, -9.367], [-3.932, 4.191, -7.966], [-7.821, 4.191, -7.966], [-5.878, 2.8, -7.78], [-1.958, 2.836, -7.74], [-3.92, -0.026, -5.926], [0.004, -0.026, -5.926], [-5.877, 1.365, -5.858], [-1.957, 1.369, -5.854], [-1.96, 2.772, -3.921], [-5.881, 2.772, -3.921], [-3.921, 4.158, -3.921], [0.0, 4.158, -3.921], [0.0, 0.0, -1.96], [-3.921, 0.0, -1.96], [-1.96, 1.386, -1.96], [-5.881, 1.386, -1.96], [-5.881, 2.772, 0.0], [-1.96, 2.772, 0.0], [0.0, 4.158, 0.0], [-3.921, 4.158, 0.0], [-3.921, 0.0, 1.96], [0.0, 0.0, 1.96], [-5.881, 1.386, 1.96], [-1.96, 1.386, 1.96], [-1.96, 2.772, 3.921], [-5.881, 2.772, 3.921], [-3.921, 4.158, 3.921], [0.0, 4.158, 3.921], [-0.004, -0.016, 5.896], [-3.924, 0.001, 5.902], [-1.961, 1.383, 5.876], [-5.884, 1.382, 5.875], [-5.845, 2.781, 7.824], [-2.007, 2.782, 7.826], [-7.846, 4.126, 7.867], [-3.926, 4.186, 7.888], [-7.847, 0.173, 9.672], [-5.77, 1.361, 9.726], [-2.08, 1.36, 9.728], [-3.927, 5.32, 10.034], [-5.386, 2.411, 11.853], [-2.46, 2.411, 11.854], [-7.841, 5.127, 11.941], [-3.924, 4.237, 12.132], [-3.924, 1.236, 13.45], [-6.45, 3.826, 13.487], [-1.395, 3.823, 13.487], [-1.32, 1.056, 13.544], [-6.525, 1.058, 13.546], [-5.196, 5.2, 15.345], [-2.652, 5.199, 15.344], [-7.845, 2.484, 15.372], [-5.196, 2.471, 15.421], [-2.648, 2.47, 15.422], [-7.845, 5.182, 15.444], [-3.924, 1.064, 17.328], [-1.314, 1.067, 17.292], [-6.534, 1.067, 17.292], [-3.924, 3.844, 17.336], [-1.311, 3.842, 17.334], [-6.536, 3.842, 17.333], [-2.614, 5.23, 19.264], [-7.845, 5.231, 19.268], [-5.236, 5.23, 19.264], [-2.616, 2.445, 19.268], [-7.846, 2.444, 19.256], [-5.234, 2.445, 19.268], [-3.925, 1.065, 21.205], [-1.31, 1.065, 21.21], [-6.541, 1.064, 21.21], [-3.925, 3.838, 21.201], [-1.31, 3.841, 21.201], [-6.54, 3.841, 21.201]]}, "structure_relaxed_in_r2scan": {"lattice_angstrom": [[0.0, 5.545, 0.0], [-7.841, 0.0, 0.0], [-1.969, -1.879, 38.164]], "species": ["V", "V", "V", "V", "V", "V", "Pt", "Pt", "Pt", "Pt", "Pt", "Pt", "Si", "Si", "Si", "Si", "Pt", "Pt", "Ge", "Ge", "Ge", "Ge", "Si", "Si", "Si", "Si", "Ge", "Ge", "Si", "Si", "Ge", "Ge", "Si", "Si", "Ge", "Ge", "Si", "Si", "Ge", "Ge", "Si", "Si", "Ge", "Ge", "Si", "Si", "Ge", "Ge", "Si", "Si", "Ge", "Ge", "Si", "Si", "Ge", "Ge", "Si", "Ge", "Ge", "Si", "Si", "Si", "Ge", "Pt", "Pt", "Pt", "Pt", "Pt", "Pt", "V", "V", "V", "V", "V", "V", "Pt", "Pt", "Pt", "Pt", "Pt", "Pt", "V", "V", "V", "V", "V", "V", "Pt", "Pt", "Pt", "Pt", "Pt", "Pt"], "cartesian_positions_angstrom": [[-5.876, 4.377, -15.114], [-3.279, 1.559, -15.106], [-0.631, 1.558, -15.107], [-3.307, 4.322, -15.085], [-0.603, 4.323, -15.085], [-5.876, 1.515, -15.021], [-1.955, 0.191, -13.26], [-1.955, 2.992, -13.243], [-4.586, 2.927, -13.164], [-4.566, 0.121, -13.121], [-7.166, 2.927, -13.162], [-7.185, 0.121, -13.122], [-3.299, 1.622, -11.672], [-0.612, 1.62, -11.672], [-5.876, 4.332, -11.495], [-1.956, 4.258, -11.056], [-3.975, 5.343, -10.199], [-7.778, 5.343, -10.199], [-1.956, 1.383, -9.596], [-5.876, 1.071, -9.405], [-3.92, 4.203, -7.97], [-7.836, 4.203, -7.97], [-5.878, 2.809, -7.786], [-1.957, 2.833, -7.738], [-3.922, -0.02, -5.925], [0.004, -0.02, -5.925], [-5.88, 1.374, -5.859], [-1.959, 1.37, -5.848], [-1.96, 2.772, -3.921], [-5.881, 2.772, -3.921], [-3.921, 4.158, -3.921], [0.0, 4.158, -3.921], [0.0, 0.0, -1.96], [-3.921, 0.0, -1.96], [-1.96, 1.386, -1.96], [-5.881, 1.386, -1.96], [-5.881, 2.772, 0.0], [-1.96, 2.772, 0.0], [0.0, 4.158, 0.0], [-3.921, 4.158, 0.0], [-3.921, 0.0, 1.96], [0.0, 0.0, 1.96], [-5.881, 1.386, 1.96], [-1.96, 1.386, 1.96], [-1.96, 2.772, 3.921], [-5.881, 2.772, 3.921], [-3.921, 4.158, 3.921], [0.0, 4.158, 3.921], [-0.002, -0.021, 5.897], [-3.923, 0.0, 5.913], [-1.959, 1.379, 5.873], [-5.886, 1.379, 5.873], [-5.834, 2.769, 7.821], [-2.015, 2.768, 7.821], [-7.845, 4.106, 7.864], [-3.924, 4.192, 7.919], [-7.845, 0.152, 9.662], [-5.774, 1.359, 9.748], [-2.075, 1.358, 9.748], [-3.925, 5.328, 10.077], [-5.458, 2.43, 11.87], [-2.391, 2.43, 11.87], [-7.844, 5.136, 11.94], [-3.924, 4.202, 12.193], [-3.925, 1.247, 13.396], [-6.447, 3.86, 13.528], [-1.401, 3.86, 13.527], [-1.32, 1.067, 13.56], [-6.528, 1.067, 13.56], [-5.224, 5.237, 15.356], [-2.624, 5.237, 15.356], [-7.844, 2.491, 15.342], [-5.214, 2.444, 15.411], [-2.635, 2.442, 15.411], [-7.845, 5.193, 15.458], [-3.924, 1.068, 17.327], [-1.314, 1.066, 17.31], [-6.534, 1.066, 17.309], [-3.924, 3.842, 17.282], [-1.314, 3.84, 17.309], [-6.534, 3.84, 17.309], [-2.618, 5.223, 19.236], [-7.845, 5.217, 19.24], [-5.23, 5.223, 19.236], [-2.618, 2.456, 19.247], [-7.845, 2.458, 19.219], [-5.23, 2.456, 19.247], [-3.924, 1.069, 21.172], [-1.308, 1.064, 21.159], [-6.541, 1.065, 21.159], [-3.924, 3.842, 21.158], [-1.308, 3.843, 21.166], [-6.541, 3.844, 21.166]]}}, {"contact_face": "(100)", "contact_strains_percent": [3.3, 0.9], "area_angstrom2": 65.2, "formula": "Ge42Pt36Si42V30", "electron_barrier_eV": 0.86, "hole_barrier_eV": 0.17, "interface_energy_J_per_m2": 0.55, "k_mesh": [4, 4, 1], "largest_force_eV_per_angstrom": 0.052, "relaxation_settled": true, "thickest_mixed_layer_angstrom": 2.1, "contact_atoms": 66, "contact_atoms_over_3.6_angstrom_from_the_semiconductors": 38, "structure_from_the_learned_potential": {"lattice_angstrom": [[3.921, 5.545, 0.0], [-7.841, 5.545, 0.0], [-4.994, 0.272, 41.827]], "species": ["Pt", "Pt", "Pt", "Pt", "Pt", "Pt", "V", "V", "V", "V", "V", "V", "Ge", "Si", "Pt", "Pt", "Pt", "Si", "Ge", "Ge", "Si", "Pt", "Pt", "Pt", "Ge", "Si", "Si", "Ge", "Si", "Ge", "Si", "Ge", "Ge", "Si", "Si", "Ge", "Si", "Si", "Si", "Ge", "Ge", "Ge", "Si", "Si", "Si", "Ge", "Ge", "Ge", "Si", "Si", "Si", "Ge", "Ge", "Ge", "Si", "Si", "Si", "Ge", "Ge", "Ge", "Si", "Si", "Si", "Ge", "Ge", "Ge", "Si", "Si", "Si", "Ge", "Ge", "Ge", "Si", "Si", "Si", "Ge", "Ge", "Ge", "Ge", "Si", "Ge", "Si", "Ge", "Si", "Si", "Ge", "Ge", "Si", "Si", "Ge", "Si", "Ge", "Si", "Ge", "Ge", "Si", "Ge", "Si", "Ge", "Si", "Si", "Ge", "Pt", "Pt", "Pt", "Pt", "Pt", "Pt", "V", "V", "V", "V", "V", "V", "Pt", "Pt", "Pt", "Pt", "Pt", "Pt", "V", "V", "V", "V", "V", "V", "Pt", "Pt", "Pt", "Pt", "Pt", "Pt", "V", "V", "V", "V", "V", "V", "Pt", "Pt", "Pt", "Pt", "Pt", "Pt", "V", "V", "V", "V", "V", "V"], "cartesian_positions_angstrom": [[-2.682, 9.689, -15.773], [1.293, 6.967, -15.744], [-3.921, 5.05, -15.73], [-1.321, 5.986, -15.727], [-0.024, 2.323, -15.71], [-5.255, 8.794, -15.674], [-5.923, 6.45, -14.689], [0.609, 4.582, -14.525], [3.175, 5.566, -14.491], [-3.248, 7.389, -14.458], [-0.617, 8.342, -14.442], [-1.948, 3.725, -14.209], [-2.562, 9.732, -13.287], [-1.154, 6.113, -13.276], [-4.14, 5.192, -13.068], [1.252, 6.861, -13.08], [0.239, 2.322, -13.014], [-5.202, 7.483, -12.642], [1.48, 4.42, -12.024], [-4.039, 3.074, -11.744], [-1.47, 2.823, -11.503], [-4.049, 9.109, -11.393], [-2.03, 5.198, -11.229], [-6.217, 5.795, -11.217], [-2.219, 7.572, -10.344], [0.102, 5.255, -10.15], [-4.075, 5.312, -10.006], [-5.103, 7.473, -9.804], [-4.054, 10.903, -9.771], [1.922, 6.88, -9.684], [-1.996, 8.263, -7.949], [0.002, 4.137, -7.962], [-3.98, 4.117, -7.884], [-1.984, 2.773, -7.805], [2.018, 2.862, -7.75], [-3.853, 9.762, -7.688], [-3.919, 5.516, -5.92], [-7.828, 5.607, -5.808], [-0.004, 5.508, -5.946], [-1.958, 6.912, -5.936], [-5.85, 6.931, -5.865], [1.939, 6.931, -5.861], [-1.96, 8.317, -3.921], [-5.881, 8.317, -3.921], [-1.96, 2.772, -3.921], [-3.921, 4.158, -3.921], [-3.921, 9.703, -3.921], [0.0, 4.158, -3.921], [-3.921, 5.545, -1.96], [0.0, 0.0, -1.96], [0.0, 5.545, -1.96], [-1.96, 6.931, -1.96], [-5.881, 6.931, -1.96], [1.96, 6.931, -1.96], [-1.96, 8.317, 0.0], [-5.881, 8.317, 0.0], [-1.96, 2.772, 0.0], [-3.921, 4.158, 0.0], [-3.921, 9.703, 0.0], [0.0, 4.158, 0.0], [-3.921, 5.545, 1.96], [-7.841, 5.545, 1.96], [0.0, 5.545, 1.96], [-1.96, 6.931, 1.96], [-5.881, 6.931, 1.96], [1.96, 6.931, 1.96], [-1.96, 8.317, 3.921], [1.96, 2.772, 3.921], [-1.96, 2.772, 3.921], [-3.921, 4.158, 3.921], [-3.921, 9.703, 3.921], [0.0, 4.158, 3.921], [-3.923, 5.535, 5.899], [-7.849, 5.537, 5.914], [0.004, 5.549, 5.86], [-1.966, 6.926, 5.861], [-5.878, 6.926, 5.906], [1.961, 6.934, 5.884], [0.016, 4.134, 7.785], [-1.978, 8.337, 7.792], [-3.928, 4.162, 7.884], [-1.959, 2.772, 7.851], [-3.936, 9.717, 7.914], [-5.877, 8.286, 7.902], [0.007, 5.562, 9.681], [-1.956, 6.901, 9.678], [1.96, 6.94, 9.826], [-3.926, 5.545, 9.875], [-3.935, 11.079, 9.937], [-5.898, 6.915, 9.92], [-1.926, 8.289, 11.584], [-0.019, 4.22, 11.614], [-1.948, 2.805, 11.776], [-3.897, 9.576, 11.836], [-3.927, 4.184, 11.86], [1.881, 2.822, 11.858], [-1.93, 6.954, 13.546], [-0.031, 5.56, 13.575], [-2.118, 1.617, 13.869], [-3.968, 4.964, 14.223], [-3.547, 9.623, 14.261], [1.57, 2.435, 14.276], [-3.782, 7.34, 15.199], [-6.078, 5.726, 15.265], [-1.253, 8.497, 15.398], [-2.44, 3.531, 15.417], [2.809, 5.495, 15.415], [0.266, 4.281, 15.436], [-1.675, 5.886, 16.685], [0.707, 6.764, 16.729], [-0.396, 2.085, 16.811], [-5.643, 8.579, 16.821], [-3.215, 9.475, 16.939], [-4.162, 4.93, 16.95], [-3.705, 7.192, 18.037], [-6.308, 6.257, 18.047], [-1.102, 8.158, 18.083], [2.804, 5.392, 18.094], [-2.356, 3.447, 18.099], [0.213, 4.44, 18.09], [-0.402, 2.12, 19.42], [-4.328, 4.886, 19.47], [0.828, 6.739, 19.405], [-5.663, 8.592, 19.429], [-3.086, 9.516, 19.471], [-1.742, 5.811, 19.379], [0.212, 4.434, 20.759], [-3.701, 7.197, 20.745], [-2.39, 3.492, 20.77], [2.819, 5.376, 20.766], [-6.314, 6.277, 20.749], [-1.092, 8.12, 20.761], [-0.436, 2.113, 22.088], [-4.354, 4.891, 22.092], [0.857, 6.736, 22.086], [-5.668, 8.59, 22.072], [-3.058, 9.516, 22.084], [-1.75, 5.815, 22.084], [0.211, 4.412, 23.406], [-3.711, 7.215, 23.411], [-2.401, 3.504, 23.427], [2.835, 5.338, 23.425], [-6.321, 6.28, 23.418], [-1.102, 8.139, 23.426], [-0.439, 2.104, 24.777], [-4.354, 4.902, 24.726], [0.86, 6.731, 24.683], [-5.689, 8.579, 24.75], [-3.048, 9.52, 24.769], [-1.755, 5.821, 24.761]]}, "structure_relaxed_in_r2scan": {"lattice_angstrom": [[3.921, 5.545, 0.0], [-7.841, 5.545, 0.0], [-4.972, 0.3, 41.833]], "species": ["Pt", "Pt", "Pt", "Pt", "Pt", "Pt", "V", "V", "V", "V", "V", "V", "Ge", "Si", "Pt", "Pt", "Pt", "Si", "Ge", "Ge", "Si", "Pt", "Pt", "Pt", "Ge", "Si", "Si", "Ge", "Si", "Ge", "Si", "Ge", "Ge", "Si", "Si", "Ge", "Si", "Si", "Si", "Ge", "Ge", "Ge", "Si", "Si", "Si", "Ge", "Ge", "Ge", "Si", "Si", "Si", "Ge", "Ge", "Ge", "Si", "Si", "Si", "Ge", "Ge", "Ge", "Si", "Si", "Si", "Ge", "Ge", "Ge", "Si", "Si", "Si", "Ge", "Ge", "Ge", "Si", "Si", "Si", "Ge", "Ge", "Ge", "Ge", "Si", "Ge", "Si", "Ge", "Si", "Si", "Ge", "Ge", "Si", "Si", "Ge", "Si", "Ge", "Si", "Ge", "Ge", "Si", "Ge", "Si", "Ge", "Si", "Si", "Ge", "Pt", "Pt", "Pt", "Pt", "Pt", "Pt", "V", "V", "V", "V", "V", "V", "Pt", "Pt", "Pt", "Pt", "Pt", "Pt", "V", "V", "V", "V", "V", "V", "Pt", "Pt", "Pt", "Pt", "Pt", "Pt", "V", "V", "V", "V", "V", "V", "Pt", "Pt", "Pt", "Pt", "Pt", "Pt", "V", "V", "V", "V", "V", "V"], "cartesian_positions_angstrom": [[-2.646, 9.641, -15.762], [1.292, 6.9, -15.765], [-3.934, 5.06, -15.735], [-1.327, 5.98, -15.718], [-0.025, 2.3, -15.734], [-5.246, 8.767, -15.733], [-5.937, 6.445, -14.653], [0.674, 4.538, -14.502], [3.177, 5.51, -14.399], [-3.327, 7.395, -14.38], [-0.54, 8.346, -14.455], [-1.963, 3.727, -14.101], [-2.506, 9.693, -13.264], [-1.133, 6.105, -13.294], [-4.11, 5.169, -13.084], [1.268, 6.84, -13.118], [0.182, 2.267, -13.042], [-5.264, 7.467, -12.605], [1.439, 4.388, -11.993], [-4.093, 3.034, -11.732], [-1.49, 2.808, -11.514], [-4.063, 9.101, -11.434], [-2.018, 5.174, -11.246], [-6.165, 5.75, -11.183], [-2.314, 7.528, -10.27], [0.106, 5.244, -10.113], [-4.059, 5.303, -9.999], [-5.084, 7.488, -9.787], [-4.067, 10.874, -9.786], [1.906, 6.877, -9.676], [-1.992, 8.268, -7.916], [0.011, 4.151, -7.931], [-3.965, 4.128, -7.882], [-1.967, 2.774, -7.794], [2.021, 2.868, -7.728], [-3.852, 9.776, -7.686], [-3.92, 5.517, -5.906], [-7.827, 5.615, -5.798], [-0.002, 5.52, -5.926], [-1.962, 6.91, -5.92], [-5.847, 6.931, -5.856], [1.941, 6.938, -5.852], [-1.96, 8.317, -3.921], [-5.881, 8.317, -3.921], [-1.96, 2.772, -3.921], [-3.921, 4.158, -3.921], [-3.921, 9.703, -3.921], [0.0, 4.158, -3.921], [-3.921, 5.545, -1.96], [0.0, 0.0, -1.96], [0.0, 5.545, -1.96], [-1.96, 6.931, -1.96], [-5.881, 6.931, -1.96], [1.96, 6.931, -1.96], [-1.96, 8.317, 0.0], [-5.881, 8.317, 0.0], [-1.96, 2.772, 0.0], [-3.921, 4.158, 0.0], [-3.921, 9.703, 0.0], [0.0, 4.158, 0.0], [-3.921, 5.545, 1.96], [-7.841, 5.545, 1.96], [0.0, 5.545, 1.96], [-1.96, 6.931, 1.96], [-5.881, 6.931, 1.96], [1.96, 6.931, 1.96], [-1.96, 8.317, 3.921], [1.96, 2.772, 3.921], [-1.96, 2.772, 3.921], [-3.921, 4.158, 3.921], [-3.921, 9.703, 3.921], [0.0, 4.158, 3.921], [-3.927, 5.534, 5.892], [-7.854, 5.536, 5.908], [-0.004, 5.543, 5.858], [-1.971, 6.926, 5.856], [-5.884, 6.925, 5.902], [1.953, 6.931, 5.877], [-0.001, 4.126, 7.777], [-1.985, 8.329, 7.787], [-3.935, 4.156, 7.868], [-1.973, 2.763, 7.84], [-3.945, 9.71, 7.901], [-5.889, 8.287, 7.893], [-0.022, 5.537, 9.674], [-1.967, 6.894, 9.666], [1.926, 6.921, 9.801], [-3.936, 5.539, 9.849], [-3.952, 11.087, 9.898], [-5.908, 6.901, 9.891], [-1.956, 8.3, 11.558], [-0.049, 4.168, 11.588], [-1.989, 2.76, 11.754], [-3.918, 9.604, 11.811], [-3.939, 4.187, 11.849], [1.882, 2.808, 11.816], [-1.95, 6.981, 13.517], [-0.136, 5.497, 13.532], [-2.227, 1.559, 13.853], [-3.977, 4.963, 14.223], [-3.619, 9.702, 14.228], [1.607, 2.432, 14.234], [-3.78, 7.399, 15.204], [-6.063, 5.738, 15.25], [-1.208, 8.412, 15.418], [-2.425, 3.534, 15.42], [2.826, 5.588, 15.454], [0.306, 4.287, 15.453], [-1.645, 5.901, 16.645], [0.713, 6.762, 16.699], [-0.362, 2.128, 16.801], [-5.62, 8.596, 16.797], [-3.165, 9.475, 16.907], [-4.164, 4.926, 16.923], [-3.684, 7.192, 18.04], [-6.285, 6.283, 18.055], [-1.079, 8.15, 18.108], [2.84, 5.364, 18.116], [-2.33, 3.459, 18.096], [0.224, 4.485, 18.106], [-0.37, 2.126, 19.38], [-4.326, 4.889, 19.411], [0.857, 6.75, 19.381], [-5.642, 8.601, 19.393], [-3.069, 9.53, 19.406], [-1.736, 5.821, 19.367], [0.23, 4.434, 20.758], [-3.69, 7.213, 20.741], [-2.374, 3.506, 20.75], [2.834, 5.38, 20.775], [-6.297, 6.272, 20.753], [-1.083, 8.14, 20.762], [-0.422, 2.12, 22.097], [-4.333, 4.902, 22.099], [0.872, 6.749, 22.076], [-5.662, 8.593, 22.077], [-3.045, 9.522, 22.116], [-1.728, 5.823, 22.075], [0.224, 4.429, 23.41], [-3.692, 7.216, 23.408], [-2.388, 3.515, 23.404], [2.846, 5.35, 23.434], [-6.308, 6.288, 23.423], [-1.085, 8.135, 23.422], [-0.423, 2.122, 24.78], [-4.336, 4.905, 24.738], [0.88, 6.744, 24.698], [-5.664, 8.582, 24.775], [-3.038, 9.522, 24.778], [-1.721, 5.819, 24.793]]}}], "notes_on_the_results": {"notes": ["the chemical potentials given are in the middle of the range that the two crystals allow; the search could add or remove atoms at those, as if from a reservoir, and the interface energy includes what that gained; had the two crystals been their only source, with pure elements left over, the same cells would give about 1.1 J/m², or less if those elements reacted in turn", "in 2 of its 4 cells the two crystals have mixed, so the interface isn't abrupt: the barrier there is that of the mixed layer found, and not of the contact's own crystal and face, and the interface energy includes the heat of that reaction, as far as this thin cell and short search let it go"]}, "run_times": ["structure search with the learned potential PET-MAD, 6 runs (93 to 206 atoms): 323 to 1,457 s each on 16 vCPUs (AMD EPYC, Intel Xeon).", "r²SCAN relaxation in our DFT code, 4 runs (93 to 206 atoms): 47 to 348 s each on 16 vCPUs (AMD EPYC, Intel Xeon).", "r²SCAN single point in our DFT code (206 atoms): 356 s on 60 vCPUs (AMD EPYC).", "r²SCAN single point in our DFT code, 3 runs (93 to 150 atoms): 61 to 252 s each on 16 vCPUs (AMD EPYC, Intel Xeon)."]}